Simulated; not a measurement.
{"material": "amorphous SiO₂/largely crystalline HfO₂ with an oxide layer of 75% Dy and 25% Gd", "family": "dipole layers between amorphous silica and largely crystalline hafnia", "design": {"dopant": "Gd", "codopant": "Dy", "share": 75}, "added_cations_1e14_per_cm2": {"Dy": 5.44, "Gd": 1.81}, "method": "Learned potentials made this structure. NEP89 quenched the two films, and PET-MAD relaxed them, and then, with every mass set to 25 u, melted the middle of the stack at 5000 K, held it at 3200 K for 4.5 ps, cooled it to 1400 K in 9 ps and then to 100 K, and relaxed it. r²SCAN in VASP at 420 eV (PAW, Γ point, dipole correction) then relaxed it for up to 12 steps, towards 0.12 eV/Å. Atoms tagged 0 stayed where the potentials put them, and those tagged 2 moved as one body. A threshold shift is the vacuum step of a blank, which is the same stack with a layer of HfO₂, less this stack's. The learned potential is poor for open 4f shells, so it melted Y in place of Dy, and only the DFT relaxation tells the two apart. There Dy is trivalent, with its 4f electrons held in the core, so their levels are left out of the gap. The learned potential is poor for open 4f shells, so it melted Y in place of Gd, and only the DFT relaxation tells the two apart. There Gd is trivalent, with its 4f electrons held in the core, so their levels are left out of the gap. Our DFT code has no PAW file of Eu, Gd or Yb with 4f in the core, so VASP calculated these cells. The undoped ones are our DFT code's.", "check_against_measurements": "This method missed its check: for six elements, differences between mean shifts were 0.32 V off, where 0.25 was allowed and predicting no change gives 0.44. That supports a large change's direction, and not its size. The other quantities are unchecked. Measured with Dy alone, in other stacks: about −0.25 V from a 1 nm cap, of which an unknown share reached the interface (Van Elshocht et al., Journal of Vacuum Science and Technology B 27, 209, 2009). Measured with Gd alone, in other stacks: about −0.35 V from a cap of unknown dose, though +0.11 V without the gate's silicon overlayer (Caraveo-Frescas et al., Applied Physics Letters, 2012).", "limits": "There is no silicon channel, gate metal or fixed charge, and the layer was put at the interface by hand. The potentials have no explicit long-range electrostatics. PET-MAD's energies favour large dipoles more than r²SCAN's do, so it probably exaggerates differences between layers. The slab's free faces can set its gap. The melt's height is fixed by an assumed volume for each oxide, which the added thickness mostly repeats.", "note": "This is one small glass. Its step scatters from glass to glass by 0.6 to 1.2 V, depending on the layer, so only the mean of many is a prediction. A state's shares are of its weight inside VASP's PAW spheres, and another division would give other shares.", "caution": "Some of these results are doubtful; see the notes after them.", "zero_of_the_shifts": "The blank only adds HfO₂ to HfO₂, which should shift nothing, yet its vacuum step lies 0.26 ± 0.05 V from that of the stack with no layer, for an unknown cause. So the zero of these shifts is unsure by about that much, and those from the blank were mostly more negative than the measured ones.", "threshold_shift_of_all_cells_V": {"mean": -0.451, "standard_error": 0.075, "cells": 128, "mean_from_the_stack_with_no_layer": -0.186}, "r2SCAN": {"vacuum_step_hafnia_less_silica_eV": -0.738, "slab_gap_eV": 3.737, "highest_filled_state_shares": {"Si": 0.0, "O": 0.95, "Hf": 0.05, "Gd": 0.0, "Dy": 0.0}, "lowest_empty_state_shares": {"Si": 0.01, "O": 0.24, "Hf": 0.19, "Gd": 0.27, "Dy": 0.28}, "threshold_shift_V": -0.878, "largest_force_left_eV_per_angstrom": 0.197, "dopants": {"Dy": {"effective_coordination_number": 4.76, "oxygen_bond_angstrom": 2.231, "share_of_its_oxygens_on_Si": 0.27, "share_of_its_oxygens_on_Hf": 0.69}, "Gd": {"effective_coordination_number": 5.51, "oxygen_bond_angstrom": 2.252, "share_of_its_oxygens_on_Si": 0.25, "share_of_its_oxygens_on_Hf": 0.75}}, "Si_O_Si_bridges": 43, "oxygens_on_one_Si": 10, "O_O_bonds": 0}, "structure_from_the_learned_potentials": {"cell_angstrom": [10.5, 10.5, 29.0], "elements": "Si O Si O O O O O O Si O O O O Si Si O Si O Si O O O O Si O Si Si O O Si O O Si Si Si O O O Si O Si O O O Si Si Si Si O O O O O O O O O O O Si Si O O Si O O Si O O O O Hf O O O O O O O O O O O Hf Hf Hf O Hf O O O O O Hf Hf O O Hf O Hf O O O Hf O O O O Hf Hf O O Hf O O O O Hf Hf O O Hf Hf O O Hf O O Hf O O O Hf Hf O O O Hf O Hf O Hf O O O O Gd O O O Dy O O O Dy Dy Dy Dy O Gd O Dy O", "tags": "11101010110010101110000110000110000010011010110111100110111000100001110011112122211211121222111221212222121122212221211121121112211112211221222211111111111111111111", "positions_angstrom": [[4.263, 6.566, 14.946], [0.078, 0.398, 10.017], [3.083, 8.72, 11.566], [9.895, 1.526, 6.065], [6.018, 3.315, 12.425], [2.95, 8.216, 5.343], [4.113, 7.574, 12.016], [3.954, 6.67, 8.768], [6.121, 3.38, 18.112], [0.385, 2.277, 11.976], [7.539, 0.433, 5.296], [5.524, 9.154, 5.268], [7.516, 7.682, 11.456], [8.316, 4.594, 7.708], [9.286, 0.135, 10.986], [4.426, 3.384, 8.591], [3.756, 4.752, 12.15], [7.227, 4.712, 8.859], [1.229, 2.491, 10.581], [0.412, 2.685, 6.608], [1.203, 8.597, 7.254], [1.874, 0.763, 8.232], [1.94, 2.366, 6.192], [7.221, 6.34, 9.069], [6.576, 7.082, 10.315], [10.326, 4.081, 6.043], [7.068, 9.426, 5.738], [8.041, 10.284, 8.338], [0.317, 2.795, 8.237], [5.721, 8.316, 9.737], [2.804, 0.983, 13.157], [9.375, 7.399, 7.288], [2.1, 6.208, 6.837], [9.219, 7.242, 5.671], [4.06, 9.236, 5.998], [2.875, 1.327, 7.042], [0.054, 3.671, 12.691], [3.12, 4.274, 8.262], [8.546, 5.795, 5.346], [4.706, 6.09, 12.287], [2.732, 6.504, 14.299], [1.636, 7.568, 6.064], [10.295, 6.454, 11.652], [5.764, 4.244, 8.238], [7.765, 4.013, 10.187], [4.56, 3.29, 11.781], [8.265, 1.59, 6.174], [4.302, 8.246, 8.987], [0.767, 7.109, 10.526], [4.482, 3.045, 10.173], [7.997, 10.366, 9.976], [0.289, 7.352, 5.138], [3.415, 0.221, 5.999], [1.662, 7.948, 11.614], [3.304, 9.059, 9.992], [9.588, 9.929, 8.002], [9.428, 9.495, 12.106], [4.348, 8.162, 15.401], [1.219, 1.239, 12.892], [7.849, 1.303, 7.752], [10.303, 8.498, 8.052], [2.657, 5.803, 8.312], [1.572, 6.088, 9.542], [7.112, 9.356, 7.37], [8.732, 4.411, 6.165], [4.313, 8.902, 7.549], [8.168, 8.371, 5.137], [0.871, 1.606, 9.238], [3.152, 9.985, 12.569], [10.418, 8.09, 9.596], [4.19, 2.051, 7.688], [7.878, 3.098, 5.672], [7.744, 9.954, 18.483], [7.91, 8.035, 14.59], [10.485, 2.168, 15.629], [1.131, 10.04, 16.149], [0.733, 4.208, 23.862], [9.481, 3.329, 18.176], [4.235, 4.208, 23.862], [0.734, 9.457, 23.863], [9.486, 1.798, 21.853], [4.08, 3.141, 19.662], [0.724, 8.274, 19.93], [7.734, 9.456, 23.862], [8.764, 2.163, 16.508], [0.692, 4.582, 18.528], [6.004, 7.198, 19.735], [4.236, 9.456, 23.862], [2.491, 7.195, 19.668], [5.985, 9.774, 22.043], [5.983, 1.801, 21.853], [9.486, 9.773, 22.042], [6.048, 0.701, 18.372], [9.332, 8.639, 18.057], [7.705, 4.555, 18.504], [2.484, 8.306, 23.433], [4.231, 7.016, 23.8], [0.659, 5.822, 20.17], [9.486, 3.057, 23.435], [0.699, 0.681, 20.172], [4.235, 5.641, 22.332], [7.737, 4.207, 23.863], [7.737, 7.015, 23.803], [4.236, 1.767, 23.81], [9.446, 7.278, 19.663], [2.484, 4.526, 22.044], [7.636, 8.427, 19.891], [4.144, 0.675, 20.215], [9.486, 4.521, 22.04], [5.985, 3.056, 23.436], [9.486, 8.306, 23.434], [9.355, 0.853, 18.1], [0.735, 7.015, 23.807], [4.236, 0.394, 22.337], [2.479, 7.052, 21.849], [4.249, 5.874, 20.113], [0.736, 1.766, 23.808], [4.317, 8.324, 19.816], [8.823, 7.654, 12.817], [2.457, 2.005, 19.697], [2.487, 1.804, 21.855], [7.629, 0.525, 16.089], [9.48, 2.026, 19.825], [2.485, 3.058, 23.437], [6.256, 8.8, 17.569], [8.073, 4.089, 16.246], [1.736, 1.458, 16.231], [5.986, 4.524, 22.045], [5.986, 7.049, 21.851], [5.886, 2.12, 19.73], [7.815, 5.864, 20.184], [7.87, 0.604, 20.211], [1.971, 3.156, 17.622], [7.736, 0.391, 22.335], [0.734, 5.643, 22.333], [7.732, 3.16, 20.025], [6.274, 6.014, 18.144], [7.735, 1.765, 23.805], [0.736, 0.394, 22.336], [8.706, 5.662, 13.507], [7.737, 5.64, 22.333], [9.488, 7.049, 21.851], [5.985, 8.306, 23.433], [2.486, 9.778, 22.046], [3.66, 2.102, 12.406], [2.516, 0.745, 18.044], [0.778, 3.201, 19.996], [0.664, 9.812, 18.423], [9.487, 5.892, 18.029], [3.045, 1.139, 14.753], [0.17, 6.773, 15.054], [4.316, 4.733, 18.071], [9.319, 1.657, 11.748], [5.358, 6.218, 13.761], [4.375, 5.506, 16.095], [8.667, 6.159, 15.72], [8.081, 3.856, 12.218], [6.428, 9.287, 15.51], [4.285, 9.879, 18.413], [2.253, 5.846, 18.133], [0.91, 5.579, 13.41], [5.782, 5.895, 11.108], [1.93, 8.019, 15.891], [2.47, 8.463, 17.965]]}, "structure_after_r2SCAN": {"cell_angstrom": [10.5, 10.5, 29.0], "elements": "Si O Si O O O O O O Si O O O O Si Si O Si O Si O O O O Si O Si Si O O Si O O Si Si Si O O O Si O Si O O O Si Si Si Si O O O O O O O O O O O Si Si O O Si O O Si O O O O Hf O O O O O O O O O O O Hf Hf Hf O Hf O O O O O Hf Hf O O Hf O Hf O O O Hf O O O O Hf Hf O O Hf O O O O Hf Hf O O Hf Hf O O Hf O O Hf O O O Hf Hf O O O Hf O Hf O Hf O O O O Gd O O O Dy O O O Dy Dy Dy Dy O Gd O Dy O", "tags": "11101010110010101110000110000110000010011010110111100110111000100001110011112122211211121222111221212222121122212221211121121112211112211221222211111111111111111111", "positions_angstrom": [[3.985, 6.412, 14.854], [0.075, 0.331, 10.013], [3.027, 8.659, 11.505], [9.895, 1.526, 6.065], [5.942, 3.19, 12.435], [2.95, 8.216, 5.343], [3.972, 7.432, 11.913], [3.954, 6.67, 8.768], [5.789, 2.957, 17.844], [0.291, 2.094, 11.968], [7.539, 0.433, 5.296], [5.524, 9.154, 5.268], [7.537, 7.588, 11.488], [8.316, 4.594, 7.708], [9.28, -0.018, 10.972], [4.426, 3.384, 8.591], [3.704, 4.625, 12.065], [7.228, 4.685, 8.865], [1.145, 2.437, 10.602], [0.412, 2.685, 6.608], [1.203, 8.597, 7.254], [1.874, 0.763, 8.232], [1.94, 2.366, 6.192], [7.226, 6.303, 9.096], [6.578, 7.034, 10.349], [10.326, 4.081, 6.043], [7.068, 9.426, 5.738], [8.041, 10.284, 8.338], [0.317, 2.795, 8.237], [5.727, 8.278, 9.767], [2.771, 0.856, 13.109], [9.375, 7.399, 7.288], [2.1, 6.208, 6.837], [9.219, 7.242, 5.671], [4.06, 9.236, 5.998], [2.875, 1.327, 7.042], [-0.102, 3.438, 12.726], [3.12, 4.274, 8.262], [8.546, 5.795, 5.346], [4.611, 5.98, 12.224], [2.499, 6.302, 14.121], [1.636, 7.568, 6.064], [10.277, 6.35, 11.616], [5.764, 4.244, 8.238], [7.732, 3.932, 10.178], [4.506, 3.178, 11.75], [8.265, 1.59, 6.174], [4.323, 8.237, 8.985], [0.715, 7.076, 10.512], [4.479, 2.955, 10.144], [7.982, 10.27, 9.968], [0.289, 7.352, 5.138], [3.415, 0.221, 5.999], [1.548, 8.035, 11.539], [3.312, 9.064, 9.963], [9.588, 9.929, 8.002], [9.447, 9.34, 12.083], [3.992, 8.029, 15.265], [1.177, 1.053, 12.836], [7.849, 1.303, 7.752], [10.303, 8.498, 8.052], [2.657, 5.803, 8.312], [1.572, 6.092, 9.533], [7.112, 9.356, 7.37], [8.732, 4.411, 6.165], [4.313, 8.902, 7.549], [8.168, 8.371, 5.137], [0.84, 1.575, 9.233], [3.202, 9.871, 12.566], [10.348, 8.043, 9.58], [4.19, 2.051, 7.688], [7.878, 3.098, 5.672], [7.414, 9.474, 18.258], [7.69, 7.893, 14.468], [10.213, 1.959, 15.413], [0.781, 9.874, 15.844], [0.401, 3.728, 23.573], [9.163, 2.924, 17.95], [3.903, 3.728, 23.573], [0.402, 8.977, 23.574], [9.154, 1.319, 21.564], [3.768, 2.677, 19.413], [0.398, 7.824, 19.624], [7.403, 8.976, 23.573], [8.45, 1.884, 16.193], [0.374, 4.157, 18.296], [5.665, 6.686, 19.505], [3.904, 8.977, 23.573], [2.17, 6.804, 19.377], [5.654, 9.294, 21.754], [5.651, 1.321, 21.564], [9.154, 9.294, 21.753], [5.751, 0.269, 18.076], [8.972, 8.172, 17.779], [7.37, 4.116, 18.222], [2.152, 7.826, 23.144], [3.9, 6.536, 23.511], [0.276, 5.365, 19.923], [9.154, 2.577, 23.146], [0.345, 0.226, 19.891], [3.903, 5.162, 22.043], [7.405, 3.727, 23.574], [7.405, 6.535, 23.514], [3.904, 1.287, 23.52], [9.131, 6.819, 19.411], [2.153, 4.046, 21.755], [7.263, 7.952, 19.596], [3.82, 0.178, 19.908], [9.154, 4.041, 21.751], [5.653, 2.576, 23.147], [9.154, 7.826, 23.145], [8.9, 0.443, 17.762], [0.403, 6.535, 23.518], [3.904, -0.085, 22.048], [2.147, 6.572, 21.56], [3.946, 5.43, 19.855], [0.404, 1.286, 23.519], [4.027, 7.865, 19.365], [8.826, 7.549, 12.887], [2.17, 1.536, 19.483], [2.155, 1.324, 21.565], [7.266, 0.498, 15.433], [9.134, 1.574, 19.541], [2.153, 2.578, 23.148], [6.072, 8.524, 17.059], [7.803, 3.848, 16.037], [1.469, 1.248, 16.012], [5.654, 4.044, 21.755], [5.654, 6.57, 21.562], [5.569, 1.663, 19.45], [7.498, 5.395, 19.91], [7.546, 0.141, 19.952], [1.721, 2.869, 17.301], [7.404, -0.088, 22.046], [0.403, 5.164, 22.044], [7.398, 2.688, 19.73], [5.982, 5.604, 17.87], [7.403, 1.285, 23.516], [0.405, -0.086, 22.047], [8.581, 5.495, 13.438], [7.405, 5.161, 22.044], [9.156, 6.569, 21.562], [5.653, 7.827, 23.144], [2.154, 9.298, 21.756], [3.594, 1.988, 12.357], [2.204, 0.39, 17.77], [0.481, 2.72, 19.688], [0.295, 9.422, 18.102], [9.216, 5.49, 17.774], [2.97, 0.971, 14.71], [-0.186, 6.864, 14.759], [3.963, 4.296, 17.82], [9.24, 1.476, 11.743], [5.174, 6.142, 13.736], [4.04, 5.316, 15.964], [8.351, 6.038, 15.65], [7.987, 3.702, 12.212], [6.134, 9.211, 15.086], [3.975, 9.449, 17.988], [1.942, 5.414, 17.978], [0.66, 5.349, 13.376], [5.755, 5.836, 11.105], [1.653, 7.968, 15.507], [2.086, 8.07, 17.626]]}, "notes_on_the_results": {"known_limit": "Where our DFT code holds a lanthanide's 4f shell in the core, it uses pslibrary's PAW files with an added f projector. That projector was set by agreement with VASP, so a repeat in VASP isn't wholly independent. "}, "run_times": ["melt and quench of 2 cells with the learned potential PET-MAD, 64 runs (164 atoms): 3,601 to 6,739 s each on 4 vCPUs (AMD EPYC).", "r²SCAN relaxation in VASP, 128 runs (164 atoms): 1,107 to 6,938 s each on 16 vCPUs (AMD EPYC, Intel Xeon).", "HSE06 single point in VASP, 4 runs (164 atoms): 1,391 to 2,169 s each on 16 vCPUs (AMD EPYC, Intel Xeon)."]}